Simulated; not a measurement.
{"subject": "Diffusion of one W adatom on Al(111) with Ni in a quarter of its top layer", "series": ["Adatoms on Al(111) with Ni in a quarter of its top layer, in which the adatom changes", "W adatoms on Al(111), with a solute in a quarter of its top layer, in which the solute changes"], "method": {"r²SCAN+rVV10": "Plane-wave PAW in the DFT code, with a cutoff of 510 eV (the middle of a smooth one), 3 × 3 k-points centred on Γ, Gaussian smearing of 0.15 eV extrapolated to zero, and a dipole correction. Spin is collinear, with a free moment. Each site and saddle is converged to 0.03 eV/Å on DFT's own forces, and each saddle's DFT curvature along its path is negative or nearly zero, unless a doubt says otherwise. Forces had an SCF tolerance of 1e-6 eV an atom, which is looser than the default. Each energy had the default, and the program's search for lower electronic states.", "PBEsol": "Converged in the same way at its own lattice constant (+0.6%), with a cutoff of 420 eV. r²SCAN+rVV10's points didn't give its barriers, so it had a search of its own, from those paths.", "RPBE": "Converged in the same way at its own lattice constant (+1.9%), with a cutoff of 420 eV. r²SCAN+rVV10's points didn't give its barriers, so it had a search of its own, from those paths.", "search": "The learned potential PET-OMat-S v1.0.0, corrected to this case's 6 r²SCAN+rVV10 points, proposed the structures. From 9 unlike places it found 0 sites and traced 0 paths between sites. Exchange with the surface's atoms isn't covered. Every energy here is DFT's, but which sites a saddle joins, and the stability of each point in other directions, rest on that corrected potential.", "left_out": "The energies have no zero-point or thermal part, and no spin–orbit coupling. The cell is neutral, and the surface has no defects but those named."}, "known_errors": ["No measurement on a strained, capped, alloyed or partly covered metal was compared. Against 87 measured barriers on flat faces, mostly of metals, r²SCAN+rVV10's median error is 26% (0.08 eV), more often too high than too low, which misses our mark of 20%. Between cases that share an adatom or a substrate and differ by over 0.1 eV, it has the right order in 169 of 186 pairs, with a mean error of 47% of the mean difference. The measurements have errors too, and those of different laboratories sometimes differ severalfold. On the 67 that all three have, the median errors are 25% in r²SCAN+rVV10, 26% in PBEsol and 19% in RPBE.", "Against 26 measured adsorption energies of metal atoms, nearly all on metals, r²SCAN+rVV10's median error is 26% (0.53 eV; always guessing the measured median gives 15%), and it binds too strongly in 21. That misses our mark of 10%.", "A harder search from other starts, begun on another potential, was made for 24 random cases of this sort. It changed none of 31 barriers by over 0.03 eV, and 2 more had a value in only one of the searches. Rearranged structures are only met by chance, and it met one over 0.1 eV below the usual search's lowest in 1 of those cases. In one its lowest site was 1.6 eV (20%) higher.", "In 15 random cases on flat metals, two more layers with a finer k-mesh and more vacuum changed barriers by a mean of 0.01 eV (2% of their mean size) and at most 0.03 eV, and adsorption energies by a mean of 0.04 eV (1% or less of their mean size) and at most 0.14 eV. In 1 case the larger cell gave no barrier. In one more the two cells' lowest sites were unlike structures, 2.8 eV apart.", "In 11 random cases on flat metals, a wider cell changed barriers by a mean of 0.01 eV (3% of their mean size) and at most 0.07 eV, and adsorption energies by a mean of 0.04 eV (1% of their mean size) and at most 0.11 eV. In one more the two cells' lowest sites were unlike structures, 1.1 eV apart."], "meanings": "An adsorption energy is from the clean slab and the free atom, and is negative where the atom binds. A barrier for hopping is the highest saddle on the lowest route that was found from the adatom's lowest site to a copy of it, less that site's energy. A structure counts as rearranged, and not as a site, if an atom of the slab has left its place, or if the adatom lies over 2 Å below where it would touch the slab from above (by covalent radii).", "doubts": ["Some of these results are doubtful; see the notes after them."], "energies_eV": {"adsorption energy": {"PBEsol": -6.846}}, "not_found": ["r²SCAN+rVV10 has no barrier for hopping in the easiest direction, as the starts that were followed sank or reacted on the learned potential. That is no proof that DFT has no site on the surface.", "PBEsol has no barrier for hopping in the easiest direction, as the paths that were tried lead down into a rearranged structure.", "RPBE has no barrier for hopping in the easiest direction, as the paths that were tried lead down into a rearranged structure.", "The adsorption energy isn't given in RPBE, as the adatom seems to set off a change of the whole top layer, which the clean slab lacks.", "The adsorption energy in the rearranged structure isn't given in r²SCAN+rVV10, as the adatom seems to set off a change of the whole top layer, which the clean slab lacks."], "sites_and_saddles_in_r²SCAN+rVV10": {"rearranged structure": {"place": "beneath the surface", "nearest_neighbours_A": "1 Al at 2.53, 1 Al at 2.56, 1 Al at 2.57, 2 Al at 2.60, 2 Al at 2.67, 1 Al at 2.70, 1 Al at 2.92, 1 Ni at 2.98", "height_over_the_clean_slab's_outermost_atom_A": -0.39, "most_displaced_atom_of_the_slab": "Al, by 2.59 Å, with its neighbours 1 Ni at 2.39, 1 Al at 2.60, 1 Al at 2.71, 1 Al at 2.76 Å", "adatom's_Hirshfeld_moment_muB": 0.0, "change_in_the_work_function_eV": -0.05, "atoms_around_the_adatom_A": "W 0.00 0.00 0.00; Al -0.32 -1.52 -2.00; Al -2.38 -0.68 0.65; Al 1.09 1.87 1.38; Al 1.97 -0.92 1.44; Al 1.31 1.38 -1.78; Al -0.20 -2.61 0.51; Al -1.65 0.94 -1.87; Al -1.54 2.15 0.52; Al 2.32 -1.21 -1.30; Ni 2.81 0.97 0.09; Al -3.14 -1.39 -1.93; Al -0.19 3.64 -1.61; Al -0.27 0.19 -4.11"}}, "in_the_other_searches": {"PBEsol": {"lowest site": {"nearest_neighbours_A": "1 Ni at 2.42, 1 Al at 2.55, 1 Al at 2.57, 1 Al at 2.58, 1 Al at 2.64, 1 Al at 2.65, 1 Al at 2.67", "size_of_the_adatom's_moment_muB": 0.0}}, "RPBE": {"lowest site": {"nearest_neighbours_A": "1 Ni at 2.52, 1 Al at 2.57, 3 Al at 2.64, 1 Al at 2.65, 1 Al at 2.77, 1 Al at 2.85", "size_of_the_adatom's_moment_muB": 0.0}}}, "clean_surface": {"work_function_eV": {"r²SCAN+rVV10": 4.1, "PBEsol": 4.05, "RPBE": 3.95}, "top_layer's_d_band_centre_from_the_Fermi_level_eV": {"r²SCAN+rVV10": {"Ni": -1.69}}}, "free_atom": {"moment_muB": {"r²SCAN+rVV10": 6.0, "PBEsol": 6.0, "RPBE": 6.0}, "note": "Each is that method's lowest state, while the real atom has 4 unpaired electrons (by ASE's table)."}, "notes_on_the_results": {"doubts": ["The search met a structure in which the atom has gone beneath the surface, or displaced or reacted with its atoms, and which is 2.54 eV lower in PBEsol and 0.97 eV lower in RPBE. So any barriers are those of a metastable adatom, and the barrier to that structure, which wasn't calculated, may be lower.", "The clean slab takes another structure in PBEsol and RPBE than in r²SCAN+rVV10, so their values are for unlike surfaces."]}, "run_times": ["r²SCAN+rVV10 relaxation of a bulk metal in the DFT code (1 atoms): 7 s on 8 vCPUs (AMD EPYC).", "r²SCAN+rVV10 relaxation of a clean slab (64 atoms): 272 s on 16 vCPUs (AMD EPYC).", "search for sites and paths on the learned potential PET-OMat-S v1.0.0 (65 atoms): 64 s on 8 vCPUs (Intel Xeon).", "r²SCAN+rVV10 single points that steer the search in the DFT code, 2 runs (65 atoms): 69 to 80 s each on 16 vCPUs (AMD EPYC).", "search for sites and paths on the learned potential PET-OMat-S v1.0.0, corrected to the DFT points so far, 8 runs (65 atoms): 85 to 931 s each on 8 vCPUs (AMD EPYC, Intel Xeon).", "r²SCAN+rVV10 points that settle a minimum, and its search for lower states, in the DFT code (65 atoms): 221 s on 16 vCPUs (AMD EPYC).", "r²SCAN+rVV10 single point of a clean slab, with the search for lower states, in the DFT code (64 atoms): 575 s on 16 vCPUs (Intel Xeon).", "r²SCAN+rVV10 states of a free atom in the DFT code (1 atoms): 32 s on 8 vCPUs (AMD EPYC).", "PBEsol relaxation of a bulk metal in the DFT code (1 atoms): 5 s on 8 vCPUs (AMD EPYC).", "PBEsol relaxation of a clean slab, 2 runs (64 atoms): 25 to 374 s each on 16 vCPUs (AMD EPYC, Intel Xeon).", "PBEsol single point of a clean slab, with the search for lower states, in the DFT code (64 atoms): 83 s on 16 vCPUs (AMD EPYC).", "PBEsol states of a free atom in the DFT code (1 atoms): 13 s on 8 vCPUs (AMD EPYC).", "PBEsol points that settle a minimum, and its search for lower states, in the DFT code, 4 runs (65 atoms): 91 to 419 s each on 16 vCPUs (AMD EPYC, Intel Xeon).", "search for sites and paths on the learned potential PET-MAD-S v1.6.0, corrected to the DFT points so far (65 atoms): 6,946 s on 8 vCPUs (AMD EPYC).", "PBEsol single points that steer the search in the DFT code, 15 runs (65 atoms): 26 to 91 s each on 16 vCPUs (AMD EPYC, Intel Xeon).", "search for sites and paths on the learned potential PET-MAD-S v1.6.0, corrected to the DFT points so far, 4 runs (65 atoms): 723 to 4,824 s each on 16 vCPUs (AMD EPYC).", "PBEsol points that settle a saddle, and its search for lower states, in the DFT code, 3 runs (65 atoms): 71 to 181 s each on 16 vCPUs (AMD EPYC).", "RPBE relaxation of a bulk metal in the DFT code (1 atoms): 6 s on 8 vCPUs (AMD EPYC).", "RPBE relaxation of a clean slab, 2 runs (64 atoms): 11 to 410 s each on 16 vCPUs (AMD EPYC, Intel Xeon).", "RPBE single point of a clean slab, with the search for lower states, in the DFT code (64 atoms): 134 s on 16 vCPUs (AMD EPYC 9755).", "RPBE states of a free atom in the DFT code (1 atoms): 13 s on 8 vCPUs (AMD EPYC).", "RPBE points that settle a minimum, and its search for lower states, in the DFT code, 3 runs (65 atoms): 127 to 351 s each on 16 vCPUs (AMD EPYC, Intel Xeon).", "RPBE single points that steer the search in the DFT code, 5 runs (65 atoms): 16 to 99 s each on 16 vCPUs (AMD EPYC 9755, Intel Xeon, Intel Xeon 6975P-C).", "RPBE points that settle a saddle, and its search for lower states, in the DFT code, 5 runs (65 atoms): 36 to 262 s each on 16 vCPUs (AMD EPYC, Intel Xeon).", "PBEsol relaxation of a clean slab (64 atoms): 20 s on one H100.", "PBEsol single point of a clean slab, with the search for lower states, in the DFT code (64 atoms): 14 s on one H100.", "RPBE relaxation of a clean slab (64 atoms): 14 s on one H100.", "RPBE single point of a clean slab, with the search for lower states, in the DFT code (64 atoms): 16 s on one H100."]}